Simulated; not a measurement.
{"formula": "Cs2AgVSe4", "space_group": "Fddd", "property": "band gap", "method": {"name": "HSE06, without phonons or spin–orbit coupling, but for the values that name the coupling", "program": "dft", "known_error": "In our tests on nine compounds of Cu with an early transition metal, HSE06 was usually too wide, by 0.3 eV on average, and in two such oxides of Ag it was within 0.25."}, "notes": ["HSE06's band edges were sought on its k-mesh, at points where the ground state's bands lie at or near their edges, and where its own levels pointed to a narrower gap. So a place that symmetry doesn't fix is usually taken from those bands, and is only rough.", "Coordinates of k are in the reciprocal axes of the conventional cell."], "structure": {"origin_choice": 2, "cell": {"a": 5.996, "b": 14.317, "c": 24.675}, "sites": [["Cs", "16g", 0.125, 0.125, 0.4434], ["Ag", "8a", 0.125, 0.125, 0.125], ["V", "8b", 0.125, 0.125, 0.625], ["Se", "32h", 0.0846, 0.2798, 0.9304]], "relaxed_in": "r²SCAN+rVV10", "starting_structure": "a calculated one, made by putting other elements into a structure from the Materials Project or the Crystallography Open Database and relaxing it with the learned potential PET-OMat"}, "values": {"band_gap_eV": 2.01, "gap_type": "indirect", "valence_top_at": "near k = (0.51, 0, 0.05)", "conduction_bottom_at": "near k = (0, 0.67, 0)", "least_direct_gap_eV": 2.23, "least_direct_gap_at": "near k = (0.49, 0, 0)", "band_gap_with_spin_orbit_eV": 2.0}, "ground_state": {"method": "r²SCAN+rVV10", "program": "dft", "energy_above_hull_meV_per_atom": 0, "band_gap_eV": 1.33, "magnetic_order": "none"}, "notes_on_the_results": {"notes": ["The gap with spin–orbit coupling is HSE06's, less the 0.01 eV that the coupling takes from the gap in r²SCAN on this structure."]}, "run_times": {"this_property": ["HSE06 single point with band energies (16 atoms, 45 k-points, bands at 6 k-points): 54 s on 32 vCPUs (Intel Xeon).", "r²SCAN single point, 2 runs (16 atoms): 20 s (20 k-points) and 45 s (80 k-points) on 4 vCPUs (Intel Xeon).", "r²SCAN single point with band energies, 3 runs (16 atoms, 20 k-points): from 7 s (bands at 46 k-points) to 34 s (bands at 60 k-points) on 16 vCPUs, summing to 72 s.", "r²SCAN+SOC single point with band energies (16 atoms, 20 k-points, with a search for the band edges over many further k-points): 55 s on 16 vCPUs (Intel Xeon).", "Together these used 67 vCPU-minutes.", "Of these, the runs added for a study of the band edges with spin–orbit coupling (methods run: r²SCAN, r²SCAN+SOC) used 38 vCPU-minutes.", "A calculation may also rest on runs that weren't added for it."]}}